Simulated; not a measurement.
{"formula": "Mg2CdZnO4", "space_group": "I-42m", "property": "point defect", "of": {"defect": "Li on Cd's site"}, "method": {"name": "HSE06 supercell at one k-point, with the atoms held where r²SCAN left them after a search in PBEsol, and corrected for its size", "program": "VASP 6.6.1, with our DFT code for the band gap and the permittivities, and pydefect 0.10.1 for the correction", "known_error": "Only two deep acceptors' levels were checked, which were 0.06 and 0.13 eV deeper than measured; it binds localised holes less deeply than our study in r²SCAN, by up to 2 eV in the widest gaps."}, "notes": ["Charges from +1 to −1 were calculated, in a supercell of 80 atoms whose images lie 10.4 Å apart. There, at one mean-value k-point, away from Γ, VASP relaxed ten defect structures with PBEsol, and then, with r²SCAN, the best at each charge that the defect held. A relaxation stops, often at its first step in the second functional, once it is predicted to gain under 4 meV more in the first or 8 meV in the second, and that gain is counted. One that runs out of steps may have up to 50 meV left. The size correction (after Kumagai and Oba) uses a static permittivity of 7.2 to 7.5 by axis.", "Only the nearest neighbours are listed, so longer bonds may be left out.", "The remaining notes are on the crystal's structure and ground state.", "The gap of an oxide of Zn, Cd, In or tetravalent Sn in r²SCAN is often half the real one."], "caution": "Some of these results are doubtful; see the notes after them.", "values": {"host_band_gap_eV": 2.99, "stable_charges": [0, -1], "further_charges_may_be_stable": true, "transition_levels": [{"charges": "0/-1", "above_valence_band_eV": 0.72, "below_conduction_band_eV": 2.26}]}, "structure": {"cell": {"a": 4.707, "c": 9.241}, "sites": [["Mg", "4d", 0, 0.5, 0.25], ["Cd", "2a", 0, 0, 0], ["Zn", "2b", 0, 0, 0.5], ["O", "8i", 0.2304, 0.2304, 0.3649]], "relaxed_in": "r²SCAN", "starting_structure": "a calculated one from the Alexandria database"}, "ground_state": {"method": "r²SCAN", "program": "our DFT code", "energy_above_hull_meV_per_atom": 99, "magnetic_order": "none"}, "notes_on_the_results": {"notes": ["VASP then ran HSE06 on two of the defect's structures and on the perfect cell, with the atoms held. Those are the states that were stable in r²SCAN or might become so, and the hybrid hasn't tested any other charge. The valence-band top is the perfect cell's highest level, moved by r²SCAN's step from its k-point to the true top, and the gap of 3.0 eV is HSE06's by our DFT code.", "As the Fermi level rises through the gap, the defect's charge goes from 0 to −1. (0/−1) lies 0.72 eV above the valence-band top and 2.26 eV below the conduction-band bottom. No positive state was found to be stable in the gap (but no starting structure put a second hole into the first one's distortion).", "Counting from the valence-band top, the study from r²SCAN's energies, in the same gap, has (0/−1) at 1.18 eV. That study's energy at a charge of 0 isn't plain r²SCAN's, whose self-interaction tends to spread a carrier. The trapped hole's energy is taken from its orbital, as calculated in the same structure without that carrier.", "At a charge of −1, it has 4 O at 2.05 Å, where Cd had 4 O at 2.19 Å. At a charge of 0, with one unpaired electron and 73% of the atoms' spin on one O, it has 3 O at 1.95 Å, where Cd had 4 O at 2.19 Å (of which 1 O is now 2.61 Å away), and lies 0.3 Å off the site.", "With self-interaction taken out, the study in r²SCAN traps a hole 1.18 eV from the valence-band top, at a charge of 0. Methods can differ by half an eV or more on such a carrier, even on one structure.", "HSE06 often makes so wide a gap too narrow, by a few tenths of an eV or, in the widest, by over 2 eV, so levels may lie further from one edge or both than is given, and one just inside the true gap may be missed."]}, "run_times": {"this_property": ["Our DFT code, r²SCAN single point (8 atoms, 5×5×5 k-mesh): 4 s on 4 vCPUs (AMD EPYC 9R45).", "Our DFT code, HSE06 single point with band energies (8 atoms, 5×5×5 k-mesh, bands at 1 k-point): 26 s on 16 vCPUs (Intel Xeon).", "Our DFT code, r²SCAN single point with band energies (8 atoms, 6×6×6 k-mesh, bands at 4 k-points): 7 s on 4 vCPUs (Intel Xeon).", "Our DFT code, r²SCAN DFPT Γ-point phonons, permittivity and Born charges with their ground state (8 atoms, 128 k-points, further k-points of its own for the field's response): 39 s on 4 vCPUs (AMD EPYC).", "pydefect, finite-size charge corrections, 13 runs: 2 to 3 s each on 4 vCPUs (AMD EPYC), summing to 27 s.", "Its runs, timed or not, include those on the perfect crystal, and the semilocal search for the defect's structures."]}}